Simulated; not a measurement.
{"formula": "Na3PaNb2N6", "space_group": "C2/m", "property": "effective masses", "method": {"name": "r²SCAN without spin–orbit coupling or phonons, as the bare bands' conductivity masses, averaged over each edge's carriers at 300 K", "program": "The DFT code and BoltzTraP2 26.3.1", "known_error": "We have no test on f bands, whose masses depend strongly on the functional."}, "notes": ["A carrier's mass is the harmonic mean over directions.", "The distance to the next band is the least at one k-point, among the states within 0.1 eV of the edge.", "In reality an actinide's 5f bands are much changed by spin–orbit coupling and by correlation, which are left out, so the figures for any edge that is made of them are only a rough guide.", "Coordinates of k are in the reciprocal axes of the conventional cell.", "The remaining notes are on the crystal's structure and ground state.", "Few compounds of Pa have been made, so a missing competing phase is likelier than usual.", "The gap in r²SCAN is typically 20 to 30% too narrow, by our tests."], "structure": {"cell": {"a": 14.714, "b": 3.254, "c": 6.827, "beta": 106.24}, "sites": [["Na", "2a", 0, 0, 0], ["Na", "4i", 0.3271, 0, 0.6652], ["Pa", "2c", 0, 0, 0.5], ["Nb", "4i", 0.3312, 0, 0.1518], ["N", "4i", 0.1576, 0, 0.6308], ["N", "4i", 0.1809, 0, 0.0542], ["N", "4i", 0.4783, 0, 0.259]], "relaxed_in": "r²SCAN", "starting_structure": "a calculated one from the Alexandria database"}, "values": {"electron_mass_mₑ": 0.8, "electron_masses_by_direction_mₑ": {"along b": 0.34, "at 15° from [101]": 1.4, "at 25° from c": 11}, "electron_density_of_states_mass_mₑ": 1.5, "effective_density_of_conduction_states_at_300_K_per_cm3": 4.7e+19, "conduction_bottom_at": "zone-boundary point k = (0, 0, 0.5)", "distance_to_the_next_conduction_band_eV": 0.14, "hole_mass_mₑ": 1.4, "hole_masses_by_direction_mₑ": {"at 5° from the normal to the ab plane": 1.0, "along b": 1.6, "at 5° from a": 2.1}, "hole_density_of_states_mass_mₑ": 2.4, "effective_density_of_valence_states_at_300_K_per_cm3": 9.2e+19, "valence_top_at": "near k = (0.04, 0.19, −0.04)", "distance_to_the_next_valence_band_eV": 0.24}, "ground_state": {"method": "r²SCAN", "program": "dft", "energy_above_hull_meV_per_atom": 49, "magnetic_order": "none"}, "run_times": {"this_property": ["r²SCAN single point with band energies, 5 runs (12 atoms, 64 k-points): from 9 s (bands at 112 k-points) to 19 s (bands at 320 k-points) on 16 vCPUs (Intel Xeon), summing to 72 s.", "r²SCAN single point with band energies (12 atoms, 64 k-points, bands at 1 k-point): 10 s on 4 vCPUs (Intel Xeon).", "BoltzTraP2, band interpolation and Boltzmann transport (12 atoms, 5 bands, 621 irreducible k-points): 10 s on 4 vCPUs (AMD EPYC).", "Together these used 21 vCPU-minutes."]}}